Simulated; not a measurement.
{"formula": "SrNi2Si", "space_group": "P6_3/mmc", "property": "orbital make-up of the electronic states", "method": {"name": "r²SCAN, with Löwdin's projections of the states", "program": "our DFT code", "known_error": "In our tests on 61 crystals, our DFT code and VASP agreed within 0.05 eV on a centre and 1 point on a share nine times in ten, but another choice of orbitals often changes a share by 10 to 60% of itself, and typically moves a centre by 0.1 eV, or by 0.3 for an early metal's d and 0.7 for a metal's p."}, "notes": ["Our DFT code projects the states on free atoms' orbitals, made orthogonal by Löwdin's method, and our own script averages over energy, so counts and shares are approximate.", "A shell's centre is the mean energy of the middle 80% of its filled states, over all its element's atoms, and its marks are the means around their 10% and 90% points. Its count includes its share of the bonds, so a formally empty shell has one too.", "Energies are from the Fermi level, and states are counted down to −12 eV, or −17 for Si 3p. A shell may have gaps between its marks, so its centre is a mean and needn't be a level. Weight in a distant band can pull a mark far out, and the centre too.", "Densities of states are of both spins, and are converged to about 5%, except beside narrow peaks and in dips. Those at the Fermi level are averaged over about 0.1 eV, so beside a steep edge they take in its tail.", "The rest of the states lies in shells that aren't named, such as most elements' outer s, or in no orbital, as between the atoms. Most metals' empty p shells aren't projected on, so their neighbours' counts and shares take in part of that weight.", "The empty d shell of Sr is projected on for the shares, and not for the counts.", "The d shell of Sr is wide enough to take in part of the neighbours' states, so its weight at the Fermi level can be too high."], "structure": {"cell": {"a": 4.007, "c": 10.517}, "sites": [["Sr", "2c", "1/3", "2/3", 0.25], ["Ni", "4f", "1/3", "2/3", 0.533], ["Si", "2a", 0, 0, 0]], "relaxed_in": "r²SCAN", "starting_structure": "a calculated one from the Alexandria database"}, "values": {"filled_shells": {"Ni 3d": {"electrons_per_atom": 9.0, "centre_eV": -1.97, "lower_mark_eV": -3.6, "upper_mark_eV": -0.9}, "Si 3p": {"electrons_per_atom": 3.5, "centre_eV": -3.46, "lower_mark_eV": -5.5, "upper_mark_eV": -0.7}}, "states_at_the_fermi_level_per_eV_per_atom": 0.54, "mean_states_per_eV_per_atom_in_ranges_from_the_fermi_level": {"−1.5 to 0 eV": 1.27, "−0.3 to 0 eV": 0.62, "0 to 0.3 eV": 0.52, "0 to 1.5 eV": 0.52}, "shares_at_the_fermi_level_percent": {"Ni 3d": 50, "Si 3p": 19, "Sr 4d": 15, "the rest": 16}, "states_at_the_fermi_level_per_eV_per_atom_of_its_element": {"Sr 4d": 0.32, "Ni 3d": 0.53, "Si 3p": 0.41}}, "ground_state": {"method": "r²SCAN", "program": "our DFT code", "energy_above_hull_meV_per_atom": 13, "magnetic_order": "none"}, "notes_on_the_results": {"notes": ["Within 1.5 eV of the Fermi level the density of states, per eV and atom and averaged over about 0.1 eV, is highest (2.68) at −1.10 eV. It stays above half of that from −1.48 to −0.83 eV. Within 1.5 eV of the Fermi level it is lowest (0.44) at +0.60 eV.", "The remaining notes are on the crystal's structure and ground state.", "The crystal lies 13 meV per atom above another structure of this formula, one from OQMD in space group Pmmn."]}, "run_times": {"this_property": ["Our DFT code, r²SCAN single point with density of states, 2 runs (8 atoms, 400 k-points, 2,527-point k-mesh for the density of states): 67 s each on 4 vCPUs (Intel Xeon).", "Of these, the runs added for the analysis of the shells (methods run: r²SCAN) used 4.5 vCPU-minutes.", "Of these, the runs added for the analysis of the Fermi level (methods run: r²SCAN) used 4.5 vCPU-minutes.", "A calculation may also rest on runs that weren't added for it."]}}